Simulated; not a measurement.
{"formula": "In2Se3", "space_group": "P-3m1", "property": "relaxed structure and formation energy", "method": {"name": "r²SCAN+rVV10", "program": "dft", "known_error": "On layered crystals in our tests, it missed measured formation enthalpies by 0.08 eV per atom and volumes by 1.9% on average. Its competing phases and elements may have used one too. Put on one zero, their energies agreed within 0.13 meV per atom in nine of ten, but about one magnetic run in fifty ended in another state."}, "notes": ["A learned potential took the relaxation's first steps, and DFT finished it. No distortion of lower symmetry was looked for, except any that an order of spins or orbitals brings, so the crystal may be unstable against one.", "The hull is built from a list of measured and predicted phases of these elements, in the same method. Most of those were relaxed by a learned potential and then loosely by DFT, which in a few left the potential's cell as it was.", "A label such as Se1 counts that element's sites, in the structure's order.", "The formation energy is relative to fcc In and trigonal Se.", "A real form can lie above another if it is made at high pressure or temperature. DFT can also misrank two forms, as r²SCAN puts rutile above anatase, and hcp Co above bcc."], "caution": "Some of these results are doubtful; see the notes after them.", "structure": {"cell": {"a": 3.955, "c": 9.547}, "sites": [["In", "2d", "1/3", "2/3", 0.1947], ["Se", "1a", 0, 0, 0], ["Se", "2d", "1/3", "2/3", 0.6661]], "relaxed_in": "r²SCAN+rVV10", "before_relaxation": {"source": "a calculated one from the Materials Project", "space_group": "P-3m1", "cell": {"a": 3.976, "c": 9.864}, "sites": [["In", "2d", "1/3", "2/3", 0.1896], ["Se", "1a", 0, 0, 0], ["Se", "2d", "1/3", "2/3", 0.6763]]}}, "values": {"formation_energy_eV_per_atom": -0.654, "energy_above_hull_meV_per_atom": 20, "cohesive_energy_eV_per_atom": 3.33, "band_gap_eV": 0.28, "gap_is_direct": false, "least_direct_gap_eV": 0.83, "density_g_per_cm3": 5.99, "volume_Å3_per_atom": 25.87, "magnetic_order": "none", "dimensions_of_bonding": 2, "is_polar": false, "nearest_neighbours_Å": {"In–Se": 2.64}, "neighbours": {"In": "6 Se (3 at 2.64 and 3 at 2.94 Å)", "Se1": "6 In at 2.94 Å", "Se2": "3 In at 2.64 Å"}, "shortest_distances_of_other_pairs_Å": {"In–In": 3.96}, "lowest_mixture_of_other_formulas": [{"formula": "In11Se16", "space_group": "P-4m2", "share_of_atoms": 0.982, "formation_energy_eV_per_atom": -0.661, "structure_is_by_analogy": true}, {"formula": "Se", "share_of_atoms": 0.018}], "energy_above_that_mixture_meV_per_atom": -5}, "measured": ["Measured on In2Se3 (alpha (3R), rhombohedral layered, R3m): band gap 1.25 eV (300 K, scanning tunnelling spectroscopy).", "Measured on In2Se3 (phase not stated): band gap 1.36 eV.", "Measured on In2Se3 (phase not stated): band gap 1.3 eV.", "Measured on In2Se3 (phase not stated): cohesive energy 3.05 eV per atom (heats of formation).", "Measured on In2Se3 (P63/mmc): density 5.67 g/cm³.", "Measured on In2Se3 (hexagonal): density 5.8 g/cm³ (298 K).", "Measured on In2Se3 (phase not stated): formation enthalpy -82 kcal/mol (298 K).", "Measured on In2Se3 (phase not stated): formation enthalpy -345.6 kJ/mol, or -0.7164 eV/atom (298 K).", "Measured on In2Se3 (hexagonal): formation enthalpy -343 kJ/mol, or -0.711 eV/atom.", "Measured on In2Se3 (phase not stated): smallest direct gap 1.42 eV (direct).", "Measured on In2Se3 (R-3m): volume 27.85 Å³/atom (diffraction)."], "notes_on_the_results": {"notes": ["With a gap as narrow as this crystal's, r²SCAN+rVV10 can put the wrong valley lowest, as it does in Ge.", "Through its 6 Se, In shares edges with 9 In, and corners with 3 In (In–Se–In 180°).", "The strongest bonds, judged by their lengths, form layers, and the shortest contact between those is Se–Se at 3.91 Å.", "The crystal lies 20 meV per atom above another structure of this formula, one built by analogy with a form of In₂S₃, in space group I4_1/amd. That structure has a formation energy of −0.674 eV per atom and 27.2 Å³ per atom, and is listed with 40 atoms in its primitive cell. On its own mesh of k-points, that structure's gap is 0.7 eV in r²SCAN+rVV10 (a full calculation, which looks between those k-points, may find it up to 1 eV narrower, or closed).", "The relaxed crystal is itself among the listed phases, one from the Materials Project, and the Materials Project or the COD lists a sample in its space group.", "No moments survive from a start with parallel spins.", "The band gap is indirect, from a point near k = (0.14, 0.14, 0) to M. The least direct gap lies at M. Here k is in the reciprocal axes of the conventional cell.", "In r²SCAN+rVV10, a gap as narrow as this crystal's is often half the real one, or less."]}, "run_times": {"relaxation_and_ground_state": ["r²SCAN+rVV10 single point, 3 runs (5 atoms): from 5 s (144 k-points, light settings) to 7 s (144 k-points, spin-polarised, light settings) on 4 vCPUs (AMD EPYC), summing to 19 s.", "r²SCAN+rVV10 relaxation (5 atoms, 144 k-points, 6 steps): 10 s on 4 vCPUs (AMD EPYC).", "r²SCAN+rVV10 relaxation (5 atoms, 400 k-points, 3 steps): 5 s on 16 vCPUs (AMD EPYC).", "r²SCAN+rVV10 single point with band energies, 3 runs (5 atoms, 243 k-points): from 6 s (bands at 11 k-points) to 18 s (bands at 140 k-points) on 4 vCPUs (AMD EPYC), summing to 31 s.", "Together these used 5.3 vCPU-minutes."]}}